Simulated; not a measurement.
{"film": "amorphous WO₃", "guest": "Sb", "method": "Plane-wave PAW DFT in our DFT code, at Γ, in fixed periodic cells with one added atom of the guest. Many starts were proposed by a learned potential, and r²SCAN found every structure here, with a cutoff of 330 eV, coarse grids and a held total spin. Energies are single points at those structures, with a free spin and the program's search for lower electronic states, in r²SCAN, r²SCAN+rVV10 and PBEsol at 570 eV, and in HSE06 and DD-PBE0 at 510 eV. (The cutoffs are smooth, and the program's warnings quote their upper ends, 10% higher.) Another method may prefer another site, spin or path than r²SCAN's. DD-PBE0 is PBE0 with 1/ε∞ of exact exchange, here 0.29. A full shell with a wide gap was tested for a magnetic state only in r²SCAN. There is no spin–orbit coupling, and no thermal or zero-point term. A cell's highest filled and lowest empty Kohn–Sham levels are given where they lie at the guest, shifted for its images, which can put them outside the gap.", "cells": "The film is modelled by 6 periodic cells, with no surface, which were chosen from 7 for a low energy and a wide gap. First the learned potential PET-MAD-S 1.6 quenched them from the melt at a median rate of about 70 K/ps, with springs to keep hot anions from pairing. r²SCAN, in an earlier build of our DFT code, then aged each by keeping whichever of over 100 local disturbances lowered it, and r²SCAN+rVV10 relaxed it to zero stress. The cells that are wide enough to use are open ones, with large voids and many terminal O. This record uses 2 of them.", "check_against_measurements": "We found no measured energy of solution or charge level to check these against. Ten ions' bonds in silica, two silicate glasses and As₂Se₃ were a mean of 3.7% from those in X-ray absorption, and mostly too long, which missed our mark of 3%. The measured ions have compensating charges nearby, which these lack, and six are in a glass of another composition.", "known_errors": "Cells scatter by a median 0.14 eV, and in 10 trials another seed's first search moved the stablest energy by a mean of 0.15 eV (each about 6% of a typical one), and at worst by 0.65 eV. In cells four times as large, 9 energies at charge +1 moved by a mean of 0.02 eV (about 1%), 16 at +2 by 0.10 eV (2%), and 10 at higher charges by 0.25 eV (5%), and at worst by 0.53 eV. About a tenth of charged sites have a potential that is centred away from the guest, and can be further off. VASP's r²SCAN, at the same structures, differed from 21 energies of solution by a mean of 0.04 eV (1.5%). A search twice as hard found a site over 0.1 eV lower for 16 of 81 charges, and ended that much higher for 3. Real films have rarer and deeper sites, and other defects, than a few small cells do, and their density may differ.", "film_alone": {"atoms_in_a_cell": {"O": 81, "W": 27}, "density_g_per_cm3": 5.0, "gap_at_Γ_eV": {"r²SCAN": 2.71, "r²SCAN+rVV10": 2.71, "PBEsol": 2.35, "HSE06": 3.7, "DD-PBE0": 4.81}}, "definitions": "An energy of solution is that of moving one atom from its own crystal (rhombohedral Sb, relaxed in each semilocal method on a dense mesh), or from the vacuum, to the lowest site found in a cell. Any electrons go to or from the middle of that method's gap. A real contact sets another Fermi level, and each eV higher adds the charge × 1 eV, so a negative energy needn't mean that the metal dissolves. A charge is the whole cell's, and needn't be the guest's oxidation state. Its images are corrected by Kumagai and Oba's scheme. Charges from −1 to +5 were tried. A learned potential relaxed over 100 starts in a cell, in its voids and its bonds, and at each charge r²SCAN relaxed the lowest few and some others. In cell 1 r²SCAN also started from low sites found there for In, Au and Pt. In cell 2 r²SCAN also started from low sites found there for Ir, Ga and Ru. The guest replaces no atom, so a slow reaction with the film could end lower. A charge has values only if r²SCAN leaves no loose electron, hole or spin in the film in at least half of the cells, though the film's own bonds may take up or give a pair of electrons. A level under 0 or over the gap lies in a band. Two of the film's atoms count as bonded up to 0.33 Å over their covalent radii's sum, unless both are Si, Ge, B or P and they share two or more N, O or C neighbours. A bond is listed as broken or made only if their distance also changes by over 0.5 Å, and a metal's contacts with metals, Si or Ge aren't listed.", "stablest_charge_at_mid-gap": {"r²SCAN": "+3", "r²SCAN+rVV10": "+3", "PBEsol": "+3", "HSE06": "+5", "DD-PBE0": "+5"}, "its_mean_energy_of_solution_eV": {"from_its_crystal": {"r²SCAN": -4.31, "r²SCAN+rVV10": -4.22, "PBEsol": -3.87}, "from_the_free_atom": {"r²SCAN": -6.85, "r²SCAN+rVV10": -7.01, "PBEsol": -6.97, "HSE06": -8.18, "DD-PBE0": -8.54}}, "references'_moments_μB": {"the_free_atom": 3.0}, "mean_charge_levels_over_the_valence_edge_eV": {"r²SCAN": {"+5/+3": 1.31}, "r²SCAN+rVV10": {"+5/+3": 1.25}, "PBEsol": {"+5/+3": 0.95}, "HSE06": {"+5/+3": 2.15}, "DD-PBE0": {"+5/+3": 2.79}}, "methods_agree_on": {"the_stablest_charge": false, "the_sign_from_its_crystal": true, "the_sign_from_the_free_atom": true}, "by_charge": {"+3": {"mean_from_its_crystal_eV": {"r²SCAN": -4.31, "r²SCAN+rVV10": -4.22, "PBEsol": -3.87}, "mean_from_the_free_atom_eV": {"r²SCAN": -6.85, "r²SCAN+rVV10": -7.01, "PBEsol": -6.97, "HSE06": -7.58, "DD-PBE0": -7.77}, "r²SCAN_lowest_sites": {"cell 1": {"from_its_crystal_eV": -4.61, "charge_correction_in_that_eV": 0.32, "film's_bonds_changed": {"broken": {"W–O": 7}, "made": {"W–O": 9}}, "neighbours_Å": "O 1.92, O 1.99, O 2.02", "guest's_Bader_charge_e": 2.1, "cell's_moment_μB": 0, "atoms_within_3.6_Å_of_the_guest_xyz": "O 1.62 0.99 0.28; O 0.89 -1.75 0.32; O 0.18 -0.12 -2.00; O -2.28 -1.16 -2.08; O 3.15 -0.92 -1.18; W -1.08 -0.27 -3.33"}, "cell 2": {"from_its_crystal_eV": -4.01, "charge_correction_in_that_eV": 0.92, "film's_bonds_changed": {"broken": {"W–O": 6}, "made": {"W–O": 4}}, "neighbours_Å": "O 1.98, O 2.04, O 2.06, O 2.46", "guest's_Bader_charge_e": 2.15, "cell's_moment_μB": 0, "atoms_within_3.6_Å_of_the_guest_xyz": "O -1.81 0.05 0.81; O 0.51 1.00 1.70; O 1.10 -1.50 0.88; O -0.90 -2.18 -0.68; O 1.99 2.56 -0.23"}}}, "+5": {"mean_from_its_crystal_eV": {"r²SCAN": -4.21, "r²SCAN+rVV10": -4.01, "PBEsol": -3.42}, "mean_from_the_free_atom_eV": {"r²SCAN": -6.75, "r²SCAN+rVV10": -6.8, "PBEsol": -6.51, "HSE06": -8.18, "DD-PBE0": -8.54}, "r²SCAN_lowest_sites": {"cell 1": {"from_its_crystal_eV": -3.91, "charge_correction_in_that_eV": 0.74, "film's_bonds_changed": {"broken": {"W–O": 20}, "made": {"W–O": 17}}, "neighbours_Å": "O 1.89, O 1.89, O 1.89, O 1.93, O 2.01", "guest's_Bader_charge_e": 3.18, "cell's_moment_μB": 0, "atoms_within_3.6_Å_of_the_guest_xyz": "O 1.80 -0.16 -0.56; O -1.41 -1.18 -0.44; O -0.73 1.56 0.77; O 0.39 -0.74 1.75; O -0.31 0.86 -1.79; O 0.60 -3.10 -0.89; O -0.99 -1.44 -3.01; W -0.69 0.26 -3.46; W -1.86 -2.64 -1.57"}, "cell 2": {"from_its_crystal_eV": -4.52, "charge_correction_in_that_eV": 0.63, "film's_bonds_changed": {"broken": {"W–O": 19}, "made": {"W–O": 12}}, "neighbours_Å": "O 1.94, O 1.95, O 1.95, O 1.97, O 1.98, O 2.00", "guest's_Bader_charge_e": 3.23, "cell's_moment_μB": 0, "atoms_within_3.6_Å_of_the_guest_xyz": "O 1.31 0.74 -1.22; O 0.73 0.80 1.62; O 1.08 -1.62 0.13; O -0.94 -0.91 -1.48; O -1.41 -0.72 1.17; O -1.27 1.51 -0.32; W -2.56 0.47 1.90; W -0.31 -1.00 -3.19; O -1.64 1.93 2.25; O 3.34 0.30 0.58; W 3.17 1.06 -1.27"}}}}, "charges_with_no_value": {"−1": "In r²SCAN an electron lies in the film, away from the guest, in most or all of the cells.", "0": "In r²SCAN an electron lies in the film, away from the guest, in most or all of the cells.", "+1": "In r²SCAN an electron lies in the film, away from the guest, in most or all of the cells.", "+2": "In r²SCAN an electron lies in the film, away from the guest, in most or all of the cells.", "+4": "In r²SCAN a hole lies in the film, or in a new bond between its anions, in most or all of the cells."}, "doubts": ["Some of these results are doubtful; see the notes after them."], "notes_on_the_results": {"doubts": ["At charge +5 in cell 1, the film ends 0.56 eV lower in r²SCAN once the guest is taken out again, and that gain isn't counted."]}, "run_times": ["the guest's starting places, by geometry alone, 2 runs: 6 to 8 s each on 4 vCPUs (AMD EPYC 9755).", "relaxations with a learned potential, and not DFT, 28 runs (109 atoms): 3 to 18 s each on one shared H100.", "relaxations at each charge, in r²SCAN at the searches' cutoff, in our DFT code, 2 runs (109 atoms): 160 to 169 s each on one H100.", "relaxations at each charge, in r²SCAN at the searches' cutoff, in our DFT code, 7 runs (109 atoms): 53 to 505 s each on 4 vCPUs (AMD EPYC 9755).", "relaxations of the film with the guest taken out, in r²SCAN at the searches' cutoff, in our DFT code, 5 runs (108 atoms): 350 to 1,019 s each on 4 vCPUs (AMD EPYC 9755).", "single points in r²SCAN, with the search for lower states, in our DFT code, 5 runs (108 atoms): 137 to 280 s each on 8 vCPUs (AMD EPYC 9755).", "single points in r²SCAN, then r²SCAN+rVV10, then PBEsol, with the search for lower states, in our DFT code, 6 runs (108 to 109 atoms): 149 to 392 s each on 8 vCPUs (AMD EPYC, AMD EPYC 9755).", "single points in HSE06, then DD-PBE0, with the search for lower states, in our DFT code, 2 runs (108 atoms): 16 to 29 s each on one H200.", "single points in HSE06, then DD-PBE0, with the search for lower states, in our DFT code, 4 runs (109 atoms): 23 to 29 s each on one H100.", "the free atom in r²SCAN, in our DFT code (1 atoms): 38 s on 8 vCPUs (AMD EPYC).", "the free atom in r²SCAN+rVV10, in our DFT code (1 atoms): 64 s on 8 vCPUs (AMD EPYC).", "the free atom in PBEsol, in our DFT code (1 atoms): 25 s on 8 vCPUs (AMD EPYC).", "the free atom in HSE06, in our DFT code (1 atoms): 30 s on 8 vCPUs (AMD EPYC).", "the free atom in DD-PBE0, in our DFT code (1 atoms): 58 s on 8 vCPUs (AMD EPYC 9755).", "the guest's own crystal, relaxed in r²SCAN, in our DFT code (2 atoms): 23 s on 8 vCPUs (AMD EPYC).", "the guest's own crystal, relaxed in r²SCAN+rVV10, in our DFT code (2 atoms): 21 s on 8 vCPUs (AMD EPYC).", "the guest's own crystal, relaxed in PBEsol, in our DFT code (2 atoms): 15 s on 8 vCPUs (AMD EPYC)."]}